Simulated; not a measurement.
{"formula": "Fe2Sn13", "space_group": "P-1", "property": "relaxed structure and formation energy", "method": {"name": "r²SCAN", "program": "dft", "known_error": "On magnetic metals in our tests, it missed measured formation enthalpies by 0.08 eV per atom and volumes by 2% on average. Its competing phases and elements may have used any of our builds. Put on one zero, their energies agreed within 0.13 meV per atom in nine of ten, but about one magnetic run in fifty ended in another state."}, "notes": ["The values with spin–orbit coupling rest on a further run, with no atom moved and the spins started along c. All the others leave it out.", "The hull is built from a list of measured and predicted phases of these elements, in the same method. Most of those were relaxed by a learned potential and then loosely by DFT, which in a few left the potential's cell as it was.", "In our tests the cohesive energies of 22 transition metals missed by 0.4 eV per atom on average, and a compound carries its elements' errors in proportion.", "The states at the Fermi level are averaged over about 0.1 eV.", "A label such as Sn1 counts that element's sites, in the structure's order.", "The formation energy is relative to ferromagnetic bcc Fe and grey Sn.", "Our list of phases has no other structure of this formula, so none was compared.", "r²SCAN puts the magnetic metals Cr, Fe and Co too low in energy beside many of their compounds, so one that has been made can seem unstable, most of all where that element is among its competing phases. In our tests, the formation energies of CoSb, Co₂P, Zr₂Co, HfCo₂, FeGe, FeSi and Cr₃Si lay about 0.1 to 0.2 eV per atom above measured ones, but those of Pt's alloys with Cr or Fe (CrPt₃, FePt, FePt₃ and Fe₃Pt) lay about as far below. r²SCAN puts grey tin, the reference for Sn, about 0.1 eV per atom too far below white tin, the metal (against the real difference in Mehl et al., arXiv:2010.07168). So a metal's formation energy can be about 0.1 eV too high for each Sn atom, as our fit to measured intermetallics also finds, with a wide scatter. That changes its energy above the hull only where elemental Sn is a competing phase.", "r²SCAN can give a metal moments that are too large, or that the real one lacks, and can choose the wrong order."], "caution": "Some of these results are doubtful; see the notes after them.", "structure": {"cell": {"a": 6.898, "b": 7.206, "c": 8.834, "alpha": 84.8, "beta": 113.57, "gamma": 93.16}, "sites": [["Fe", "2i", 0.0492, 0.1044, 0.271], ["Sn", "1a", 0, 0, 0], ["Sn", "2i", 0.0199, 0.5423, 0.8348], ["Sn", "2i", 0.1113, 0.1833, 0.5704], ["Sn", "2i", 0.2587, 0.7804, 0.3492], ["Sn", "2i", 0.3602, 0.873, 0.8792], ["Sn", "2i", 0.5213, 0.6161, 0.1911], ["Sn", "2i", 0.4169, 0.2384, 0.3127]], "relaxed_in": "r²SCAN", "before_relaxation": {"source": "a calculated one from the Alexandria database", "space_group": "P-1", "cell": {"a": 7.03, "b": 7.181, "c": 8.778, "alpha": 98.28, "beta": 112.21, "gamma": 99.7}, "sites": [["Fe", "2i", 0.041, 0.1092, 0.291], ["Sn", "1a", 0, 0, 0], ["Sn", "2i", 0.0177, 0.5614, 0.7806], ["Sn", "2i", 0.1313, 0.2125, 0.6114], ["Sn", "2i", 0.2924, 0.8724, 0.3502], ["Sn", "2i", 0.3644, 0.9328, 0.8179], ["Sn", "2i", 0.3991, 0.5954, 0.1135], ["Sn", "2i", 0.4256, 0.3198, 0.3542]]}}, "values": {"formation_energy_eV_per_atom": 0.204, "energy_above_hull_meV_per_atom": 204, "cohesive_energy_eV_per_atom": 3.24, "band_gap_eV": 0.0, "states_at_fermi_level_per_eV_per_atom": 0.44, "unenhanced_sommerfeld_coefficient_mJ_per_K2_per_mol_of_atoms": 1.03, "density_g_per_cm3": 6.86, "volume_Å3_per_atom": 26.72, "magnetic_order": "antiferromagnetic", "kind_of_order_is_decided_in_this_method": true, "net_moment_μB_per_formula_unit": 0.0, "formation_energy_with_spin_orbit_eV_per_atom": 0.206, "band_gap_with_spin_orbit_eV": 0.0, "states_at_fermi_level_with_spin_orbit_per_eV_per_atom": 0.44, "dimensions_of_bonding": 3, "is_polar": false, "nearest_neighbours_Å": {"Fe–Sn": 2.46, "Sn–Sn": 2.89}, "neighbours": {"Fe": "7 Sn at 2.46 to 2.82 Å", "Sn1": "2 Fe at 2.46 Å (180° apart) and 4 Sn (2 at 3.20 and 2 at 3.27 Å)", "Sn2 and Sn7": "1 Fe at 2.56 to 2.63 Å and 5 Sn at 2.89 to 3.52 Å", "Sn3": "2 Fe at 2.62 and 2.82 Å and 4 Sn at 2.94 to 3.31 Å", "Sn4 and Sn5": "1 Fe at 2.60 to 2.70 Å and 6 Sn at 2.89 to 3.45 Å", "Sn6": "5 Sn (4 at 2.97 to 3.03 and 1 at 3.52 Å)"}, "lowest_mixture_of_other_formulas": [{"formula": "Sn", "share_of_atoms": 0.867}, {"formula": "Fe", "share_of_atoms": 0.133}], "energy_above_that_mixture_meV_per_atom": 204}, "notes_on_the_results": {"notes": ["DFT reaches this structure both by itself and after a learned potential has taken the relaxation's first steps. No distortion of lower symmetry was looked for, except any that an order of spins or orbitals brings, so the crystal may be unstable against one.", "The crystal's relaxation moved far from the starting structure."]}, "run_times": {"relaxation_and_ground_state": ["The learned potential PET-OMat, first guess at the structure, which DFT may not use (15 atoms): 12 s on 4 vCPUs (AMD EPYC).", "r²SCAN single point, 21 runs: from 22 s (15 atoms, 30 k-points, spin-polarised) to 3.0 min (15 atoms, 120 k-points, spin-polarised, light settings) on 4 vCPUs, summing to 32 min.", "r²SCAN single point, 13 runs (spin-polarised): from 21 s (30 atoms, 60 k-points, light settings) to 2.1 min (30 atoms, 140 k-points) on 16 vCPUs, summing to 13 min.", "r²SCAN single point, 9 runs (spin-polarised): from 3 s (15 atoms, 120 k-points, light settings) to 5 s (15 atoms, 240 k-points) on one H100 GPU, summing to 34 s.", "r²SCAN relaxation (15 atoms, 120 k-points, spin-polarised, 14 steps): 10 s on one H100 GPU.", "r²SCAN relaxation, 4 runs (spin-polarised): from 35 s (15 atoms, 45 k-points, 4 steps) to 1.8 min (30 atoms, 60 k-points, 7 steps) on 16 vCPUs (AMD EPYC), summing to 5.3 min.", "r²SCAN single point with band energies (30 atoms, 140 k-points, bands at 184 k-points, spin-polarised): 13 min on 16 vCPUs (Intel Xeon).", "r²SCAN single point with density of states (30 atoms, 30 k-points, 240-point k-mesh for the density of states, spin-polarised): 58 s on 16 vCPUs (AMD EPYC 9R45).", "r²SCAN+SOC single point with density of states (30 atoms, 30 k-points, 240-point k-mesh for the density of states): 1.7 h on 16 vCPUs (Intel Xeon).", "Together these used 38 vCPU-hours and 44 s of an H100."]}}